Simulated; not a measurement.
{"formula": "Ba3MnTa4O15", "space_group": "P4/mbm", "property": "band gap", "method": {"name": "HSE06, without phonons or spin–orbit coupling, but for the values that name the coupling", "program": "dft", "known_error": "In our tests on 44 magnetic insulators of 3d metals, HSE06 missed the measured gap, mostly an edge of absorption, by 0.7 eV on average, and was usually too wide."}, "notes": ["Whether the gap is direct is judged in the zone of the magnetic cell, which is twice as large as the crystal's primitive cell and folds its bands.", "That is with the moments along c, and is only an estimate, since a magnet's band edges may be other states in the two methods.", "The remaining notes are on the crystal's structure and ground state.", "r²SCAN+U can choose the wrong magnetic order, or give one to a crystal that really has none."], "structure": {"cell": {"a": 12.502, "c": 3.948}, "sites": [["Ba", "2a", 0, 0, 0], ["Ba", "4g", 0.1599, 0.6599, 0], ["Mn", "2c", 0, 0.5, 0.5], ["Ta", "8j", 0.0736, 0.2184, 0.5], ["O", "2d", 0, 0.5, 0], ["O", "4h", 0.2808, 0.7808, 0.5], ["O", "8i", 0.0763, 0.2081, 0], ["O", "8j", 0.004, 0.6506, 0.5], ["O", "8j", 0.0683, 0.8569, 0.5]], "relaxed_in": "r²SCAN+U (U = 1.7 eV on Mn)", "starting_structure": "a calculated one from the Open Quantum Materials Database"}, "values": {"band_gap_eV": 2.19, "gap_type": "direct", "least_direct_gap_eV": 2.19, "band_gap_with_spin_orbit_eV": 2.19, "sizes_of_the_largest_moments_within_atomic_spheres_μB": {"Mn": 2.58}}, "ground_state": {"method": "r²SCAN+U", "program": "dft", "energy_above_hull_meV_per_atom": 24, "band_gap_eV": 1.1, "band_gap_with_spin_orbit_eV": 1.09, "magnetic_order": "antiferromagnetic"}, "notes_on_the_results": {"notes": ["Spin–orbit coupling doesn't change the gap in r²SCAN+U on this structure, and so is taken not to change HSE06's."]}, "run_times": {"this_property": ["HSE06 single point (92 atoms, 4 k-points, spin-polarised): 64 s on 32 vCPUs (AMD EPYC)."]}}